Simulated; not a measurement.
{"step": "CHCHCHCHCCHC* → CCHCHCHCCHC* + H*", "face": "Ir(111)", "about": "Part of a network of reactions for the thermal atomic layer deposition of Ir on itself. The slab was cut from the crystal at rev-vdW-DF2's lattice (a = 3.859 Å), and is 11.1 Å thick, with its lowest 67% of atoms held. In rev-vdW-DF2's tests of this slab with Cl, CO and an adatom, a finer k-mesh than the energies' moved an energy of adsorption by up to 0.02 eV (1.0%), a wider cell (where the site was the same) by 0.05 eV (2.3%), and more held layers by 0.06 eV (2.9%), where the percentages are of those energies' mean size.", "method": "Plane-wave PAW DFT in our DFT code. rev-vdW-DF2 made the structures and vibrations, from starts that learned potentials proposed, and r²SCAN+rVV10, optB88-vdW and RPBE are single points on those structures. optB88-vdW is close kin to rev-vdW-DF2, so their agreement shows little, and RPBE has no dispersion, so it binds large fragments too weakly. A star marks what is adsorbed. Each fragment is alone in its cell on a clean face, where a film that grows is crowded and rough. Energies are electronic, with no zero-point energy unless they say so. The slab is Ir96, with its lowest 64 atoms held, in a cell of 1.03 nm² by 27.5 Å, with a dipole correction. Its k-mesh is 2×2 shifted for structures and 3×3 shifted for energies, which are extrapolated from a Gaussian smearing of 0.2 eV. Each energy had a search for lower electronic states. rev-vdW-DF2's also tested for a magnet, and the other methods have spin only where it found one. Wavenumbers are with the slab held still, so by the reduced mass the stretch of a bond to one of its atoms is too low, by up to about half where that atom is much the lighter. Reactants and products are each at their lowest found, and apart, from runs that aren't among those timed here. Atoms count as bonded within 1.22 times the sum of their covalent radii plus 0.1 Å, and hollows of different stacking aren't told apart.", "search": "The learned potential PET-MAD began 18 scans and 40 guesses with the bonds half made, and refined the lowest, which it also tried at 24 other places. Another learned potential climbed from 32 copies of the lowest tops. DFT tried 3 of the lowest paths, and a lower one may exist. Moves between sites and conformers are taken to be faster than the step. One calculator jumped between all these structures, which is the likely cause of any warning on its trajectory's energy.", "known_errors": ["Against 15 barriers of small molecules on Ru, Rh, Ir and NiAl, derived from measurements (three are those of functionals that match molecular beams, one of them RPBE), the mean absolute error was 0.41 eV (46% of the mean size) in rev-vdW-DF2, 0.50 (55%) in r²SCAN+rVV10, 0.35 (39%) in optB88-vdW and 0.16 (18%) in RPBE. On average rev-vdW-DF2 put the 7 from the gas 0.56 eV (77%) too low, the 5 splittings on the surface 0.29 eV (31%) too low and the 3 recombinations 0.28 eV (22%) too high. In rev-vdW-DF2, 29 differences between them of over 0.2 eV (0.87 on average) were 58% off, and 86% had the right sign. So rev-vdW-DF2 missed our pass mark (0.2 eV and 25%, with differences under 50% off and 85% right in sign). RPBE met it. Trends between faces are barely tested. No measured case had a halogen, a precursor or a large ligand, or was on Mo or a silicide.", "A random 162 steps were searched again on PET-MAD alone, about three times as hard and from another seed. In rev-vdW-DF2 its top was over 0.1 eV lower (about 14% of a typical barrier) in 24, and that much higher in 11. Only 10 of the lower ones were converged saddles that lead to the products, and those were at most 0.5 eV lower.", "As a test of the program alone, VASP made r²SCAN+rVV10 single points on the same structures for 1099 steps of smaller fragments without spin. Its barriers differed from our DFT code's by a mean 0.004 eV (0.6% of their mean size), and by at most 0.03."], "outcome": "The top is a saddle that was converged on DFT's forces, with a negative curvature along its mode. DFT relaxations from its two sides gave the structures before and after it. Those could stop at 0.05 eV/Å, so either may be a shelf and no true minimum.", "top_above_the_reactants_eV": {"rev-vdW-DF2": 0.53, "r²SCAN+rVV10": 0.43, "optB88-vdW": 0.61, "RPBE": 0.58, "range": "0.18 eV, 33% of their mean size (0.18 eV without RPBE)"}, "reaction_energy_eV": {"rev-vdW-DF2": -0.13, "r²SCAN+rVV10": -0.26, "optB88-vdW": -0.09, "RPBE": -0.1, "range": "0.17 eV, 117% of their mean size (0.17 eV without RPBE)", "signs": "agree"}, "rates": {"about": "By transition-state theory, at kT/h over the highest in free energy of the top and the two sides, with no tunnelling, diffusion or count of equivalent paths. Where two fragments meet, a constant is per site, and is to be multiplied by both coverages. The adsorbate's atoms vibrate harmonically on a rigid slab, with imaginary modes and those under 50 cm⁻¹ raised to that, which understates the entropy of what is loosely bound.", "°C": [200, 300, 400], "forward": {"rev-vdW-DF2_zero_point_change_to_the_top_eV": -0.12, "rev-vdW-DF2_prefactor_over_the_top_at_300_°C_per_s": "8.9e+12", "log10_rate_constant_per_s": {"rev-vdW-DF2": [8.5, 9.3, 9.9], "r²SCAN+rVV10": [9.6, 10.2, 10.7], "optB88-vdW": [7.7, 8.6, 9.3], "RPBE": [7.9, 8.9, 9.5], "range": [1.9, 1.6, 1.4], "range_without_RPBE": [1.9, 1.6, 1.4]}}, "backward": {"rev-vdW-DF2_zero_point_change_to_the_top_eV": -0.02, "rev-vdW-DF2_prefactor_over_the_top_at_300_°C_per_s": "5.0e+12", "log10_rate_constant_per_s": {"rev-vdW-DF2": [5.9, 7.1, 8.0], "r²SCAN+rVV10": [5.6, 6.9, 7.7], "optB88-vdW": [5.5, 6.8, 7.7], "RPBE": [5.7, 7.0, 7.8], "range": [0.4, 0.3, 0.3], "range_without_RPBE": [0.4, 0.3, 0.3]}}}, "in_rev-vdW-DF2": {"apart": {"CHCHCHCHCCHC*": "C to 3 Ir; C to 1 Ir (×4); C to 2 Ir (×2)", "CCHCHCHCCHC*": "C to 3 Ir (×2); C to 1 Ir (×4); C to 2 Ir", "H*": "H to 1 Ir"}, "along_the_path": {"before": {"eV_against_the_top_on_the_structures_mesh": -0.16, "parting_C11–H12_Å": 1.12, "bonded": "C to 3 Ir (×2); C to 1 Ir (×4); C to 2 Ir"}, "top": {"eV_against_the_top_on_the_structures_mesh": 0.0, "parting_C11–H12_Å": 1.43, "bonded": "C to 3 Ir (×2); C to 1 Ir (×4); C to 2 Ir; H to 1 Ir"}, "after": {"eV_against_the_top_on_the_structures_mesh": -0.49, "parting_C11–H12_Å": 2.42, "bonded": "C to 3 Ir (×2); C to 1 Ir (×4); C to 2 Ir; H to 1 Ir"}}, "at_the_top": {"bonds_to_the_slab_Å": {"C1–Ir(s)": [1.98, 1.99, 2.18], "C2–Ir(s)": [2.21], "C4–Ir(s)": [2.07, 2.21], "C5–Ir(s)": [2.18], "C7–Ir(s)": [2.33], "C9–Ir(s)": [2.16], "C11–Ir(s)": [1.99, 2.06, 2.11], "H12–Ir(s)": [1.71]}, "own_bonds_Å": {"C1–C2": 1.43, "C2–C4": 1.44, "C4–C5": 1.46, "C5–C7": 1.42, "C7–C9": 1.47, "C9–C11": 1.44}, "bader_charge_e": -0.8, "bader_charges_e": {"C1": -0.37, "C2": -0.05, "C4": -0.17, "C5": -0.07, "C7": -0.05, "C9": -0.05, "C11": -0.34}, "work_function_eV": {"clean": 5.75, "with_it": 4.48}, "d_band_centre_of_the_bonded_atoms_when_clean_eV": -2.13, "largest_move_of_a_slab_atom_Å": 0.27, "wavenumbers_cm-1": "723i 205 245 301 323 372 419 445 474 499 528 550 571 579 612 648 779 818 830 845 914 941 1056 1127 1157 1176 1184 1304 1327 1365 1410 1815 3025 3039 3056 3079", "structure_Å": "C1 0.00 0.00 1.26; C2 0.18 1.13 2.13; H3 -0.55 1.39 2.91; C4 1.24 2.03 1.76; C5 1.21 3.40 2.25; H6 0.33 3.72 2.82; C7 2.36 4.23 2.30; H8 2.26 5.20 2.80; C9 3.74 3.77 2.12; H10 4.51 4.19 2.77; C11 3.98 2.57 1.36; H12 5.15 1.89 1.81; Ir(s) -1.49 -0.65 0.11; Ir(s) -0.15 1.81 0.05; Ir(s) 1.38 -0.71 0.04; Ir(s) 2.60 1.67 0.24; Ir(s) 1.27 4.24 0.24; Ir(s) 4.05 4.19 0.02; Ir(s) 5.40 1.74 0.12"}}, "run_times": ["a search for a fragment's poses with the learned potential PET-MAD (108 atoms): 1,030 s on 16 vCPUs (AMD EPYC).", "a search for a step's saddles with the learned potential PET-MAD (108 atoms): 2,372 s on 16 vCPUs (AMD EPYC).", "rev-vdW-DF2 search for a saddle and its ends in our DFT code, with the learned potential PET-MAD choosing the steps, 2 runs (108 atoms): 915 to 1,078 s each on 16 vCPUs (AMD EPYC).", "rev-vdW-DF2 relaxation of a slab in our DFT code (96 atoms): 58 s on 16 vCPUs (AMD EPYC).", "rev-vdW-DF2 single point on a slab in our DFT code, with a search for lower electronic states, 3 runs (96 to 108 atoms): 30 to 724 s each on 16 vCPUs (AMD EPYC).", "r²SCAN+rVV10 single point on a slab in our DFT code, with a search for lower electronic states, 2 runs (96 to 108 atoms): 206 to 363 s each on 16 vCPUs (AMD EPYC).", "optB88-vdW single point on a slab in our DFT code, with a search for lower electronic states, 2 runs (96 to 108 atoms): 52 to 135 s each on 16 vCPUs (AMD EPYC).", "RPBE single point on a slab in our DFT code, with a search for lower electronic states, 2 runs (96 to 108 atoms): 39 to 93 s each on 16 vCPUs (AMD EPYC).", "searches for saddles and their ends with a learned potential, and not DFT (108 atoms): 11 s on one shared H100.", "rev-vdW-DF2 force constants of an adsorbate by finite differences in our DFT code, 2 runs (108 atoms): 1,179 to 1,307 s each on 16 vCPUs (AMD EPYC)."]}